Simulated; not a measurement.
{"formula": "CuWO3F2", "space_group": "P2_1/m", "property": "relaxed structure and formation energy", "method": {"name": "r²SCAN", "program": "dft", "known_error": "On oxides and halides in our tests, it missed measured formation enthalpies by 0.07 eV per atom and volumes by 1% on average. Its competing phases and elements may have used one too. Put on one zero, their energies agreed within 0.13 meV per atom in nine of ten, but about one magnetic run in fifty ended in another state."}, "notes": ["A learned potential took the relaxation's first steps, and DFT finished it. No distortion of lower symmetry was looked for, except any that an order of spins or orbitals brings, so the crystal may be unstable against one.", "The values with spin–orbit coupling rest on a further run, with no atom moved and the spins started along c. All the others leave it out.", "The hull is built from a list of measured and predicted phases of these elements, in the same method. Most of those were relaxed by a learned potential and then loosely by DFT, which in a few left the potential's cell as it was.", "In our tests the cohesive energies of 22 transition metals missed by 0.4 eV per atom on average, and a compound carries its elements' errors in proportion.", "A label such as O1 counts that element's sites, in the structure's order.", "The formation energy is relative to fcc Cu, bcc W, O₂ molecules and F₂ molecules.", "Our list of phases has no other structure of this formula, so none was compared.", "Its gap is called direct or indirect in the zone of the magnetic cell, which is twice as large as the crystal's primitive cell and folds its bands.", "r²SCAN can choose the wrong magnetic order, or give one to a crystal that really has none."], "caution": "Some of these results are doubtful; see the notes after them.", "structure": {"cell": {"a": 3.689, "b": 9.606, "c": 5.218, "beta": 106.07}, "sites": [["Cu", "2a", 0, 0, 0], ["W", "2e", 0.2139, 0.25, 0.5307], ["O", "2e", 0.7445, 0.25, 0.6149], ["O", "4f", 0.1244, 0.1094, 0.3082], ["F", "4f", 0.3418, 0.1104, 0.8561]], "relaxed_in": "r²SCAN", "before_relaxation": {"source": "a calculated one from the Materials Project", "space_group": "P2_1/m", "cell": {"a": 3.785, "b": 9.812, "c": 5.285, "beta": 105.73}, "sites": [["Cu", "2a", 0, 0, 0], ["W", "2e", 0.2081, 0.25, 0.5274], ["O", "2e", 0.7347, 0.25, 0.6018], ["O", "4f", 0.1204, 0.1091, 0.3018], ["F", "4f", 0.3326, 0.112, 0.8483]]}}, "values": {"formation_energy_eV_per_atom": -2.129, "energy_above_hull_meV_per_atom": 0, "cohesive_energy_eV_per_atom": 5.29, "band_gap_eV": 1.91, "gap_is_direct": false, "least_direct_gap_eV": 1.92, "density_g_per_cm3": 6.23, "volume_Å3_per_atom": 12.69, "magnetic_order": "antiferromagnetic", "kind_of_order_is_decided_in_this_method": true, "net_moment_μB_per_formula_unit": 0.0, "formation_energy_with_spin_orbit_eV_per_atom": -2.12, "band_gap_with_spin_orbit_eV": 1.89, "dimensions_of_bonding": 3, "is_polar": false, "nearest_neighbours_Å": {"W–O": 1.75, "Cu–O": 1.87, "Cu–F": 1.95}, "neighbours": {"Cu": "2 O at 1.87 Å and 4 F (2 at 1.95 and 2 at 2.56 Å)", "W": "4 O (2 at 1.75, 1 at 1.88 and 1 at 1.90 Å) and 2 F at 2.11 Å [WO₄F₂ octahedron, uneven bonds, angles 79 to 101°]", "O1": "2 W at 1.88 and 1.90 Å (154° apart)", "O2": "1 W at 1.75 Å and 1 Cu at 1.87 Å (W–O–Cu 164°)", "F": "2 Cu at 1.95 and 2.56 Å and 1 W at 2.11 Å"}, "shortest_distances_of_other_pairs_Å": {"Cu–W": 3.58, "Cu–Cu": 3.69, "W–W": 3.69}, "lowest_mixture_of_other_formulas": [{"formula": "WO3", "space_group": "Pbcn", "share_of_atoms": 0.571, "formation_energy_eV_per_atom": -2.313, "structure_is_from": "the Materials Project"}, {"formula": "CuF2", "space_group": "P2_1/c", "share_of_atoms": 0.429, "formation_energy_eV_per_atom": -1.833, "structure_is_from": "the Materials Project"}], "energy_above_that_mixture_meV_per_atom": -22}, "notes_on_the_results": {"notes": ["Through its 2 O and 4 F, Cu shares edges with 2 Cu, and corners with 6 W. Through its 4 O and 2 F, W shares corners with 6 Cu and 2 W (W–O–W 154°).", "The relaxed crystal is itself among the listed phases, one from the Materials Project, and the Materials Project or the COD lists a sample in its space group.", "Without a U, the gap in r²SCAN of a compound with moments on an open d shell can be several times too narrow."]}, "run_times": {"relaxation_and_ground_state": ["r²SCAN single point, 11 runs: from 6 s (14 atoms, 60 k-points, light settings) to 37 s (28 atoms, 24 k-points, spin-polarised, light settings) on 4 vCPUs (AMD EPYC), summing to 3.1 min.", "r²SCAN single point, 8 runs (spin-polarised): from 8 s (28 atoms, 36 k-points, light settings) to 18 s (28 atoms, 108 k-points) on 16 vCPUs (AMD EPYC), summing to 99 s.", "r²SCAN relaxation (14 atoms, 60 k-points, spin-polarised, 6 steps): 9 s on 16 vCPUs (AMD EPYC).", "r²SCAN single point with band energies, 3 runs (28 atoms, spin-polarised): from 12 s (20 k-points, bands at 15 k-points) to 41 s (108 k-points, bands at 87 k-points) on 16 vCPUs (AMD EPYC), summing to 74 s.", "r²SCAN+SOC single point with band energies (28 atoms, 20 k-points, bands at 15 k-points): 2.2 min on 16 vCPUs (AMD EPYC).", "Together these used 96 vCPU-minutes."]}}